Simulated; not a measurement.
{"formula": "Ca4Se3S", "space_group": "P4/mmm", "property": "band gap", "method": {"name": "HSE06, without phonons or spin–orbit coupling, but for the values that name the coupling", "program": "dft", "known_error": "In our tests on 150 semiconductors to which it gave 1 to 4 eV, HSE06 missed the measured gap by 0.3 eV on average, and was up to about 1 eV too narrow in ionic ones."}, "notes": ["The change that spin–orbit coupling makes to the gap is from HSE06 made self-consistent with it.", "In our tests on 16 gaps under 4 eV, HSE06 with the coupling was 0.2 eV narrower than measured on average, and it can be 1 eV narrower in an ionic crystal."], "structure": {"cell": {"a": 4.139, "c": 11.698}, "sites": [["Ca", "1a", 0, 0, 0], ["Ca", "1b", 0, 0, 0.5], ["Ca", "2h", 0.5, 0.5, 0.2556], ["Se", "1c", 0.5, 0.5, 0], ["Se", "2g", 0, 0, 0.2518], ["S", "1d", 0.5, 0.5, 0.5]], "relaxed_in": "r²SCAN+rVV10", "starting_structure": "a calculated one from the Open Quantum Materials Database"}, "values": {"band_gap_eV": 3.02, "gap_type": "direct", "valence_top_at": "Γ", "conduction_bottom_at": "Γ", "least_direct_gap_eV": 3.02, "band_gap_with_spin_orbit_eV": 2.88, "least_direct_gap_with_spin_orbit_eV": 2.88}, "ground_state": {"method": "r²SCAN+rVV10", "program": "dft", "energy_above_hull_meV_per_atom": 9, "band_gap_eV": 2.48, "magnetic_order": "none"}, "run_times": {"this_property": ["HSE06 single point with band energies (8 atoms, 50 k-points, bands at 2 k-points): 14 s on 16 vCPUs (AMD EPYC).", "r²SCAN+SOC single point with band energies (8 atoms, 32 k-points, with a search for the band edges over many further k-points): 10 s on 16 vCPUs (AMD EPYC).", "HSE06+SOC single point (8 atoms, 50 k-points): 79 s on 16 vCPUs (AMD EPYC).", "r²SCAN single point, 2 runs (8 atoms): 9 s (50 k-points) and 10 s (196 k-points) on 4 vCPUs (AMD EPYC).", "r²SCAN single point with band energies, 2 runs (8 atoms, 50 k-points): 8 s (bands at 8 k-points) and 13 s (bands at 40 k-points) on 4 vCPUs (AMD EPYC).", "Together these used 30 vCPU-minutes."]}}